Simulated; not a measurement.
{"formula": "TiGeO4", "space_group": "Cmmm", "property": "point defect", "of": {"defect": "interstitial H"}, "method": {"name": "DD-RSH-CAM supercell at one k-point, with the atoms held where r²SCAN left them after a search in PBEsol, and corrected for its size", "program": "Our DFT code for the hybrid's energies, with VASP 6.6.1 for the search and the defect's orbitals, our DFT code for the band gap and the permittivities, and pydefect 0.10.1 for the correction", "known_error": "This sort of defect wasn't checked systematically, but donors' levels deeper than 0.1 eV were 0.4 eV from measured ones on average, and anion vacancies' 0.2 eV. Those checks against measurement, and any on this hybrid's levels in the notes, took its energies from VASP, and weren't repeated with our DFT code's, which are used here."}, "notes": ["Charges from +1 to −1 were calculated, in a supercell of 78 atoms whose images lie 9.5 Å apart. There, at one mean-value k-point, away from Γ, VASP relaxed eleven defect structures with PBEsol, and then, with r²SCAN, the best at each charge that the defect held. A relaxation stops, often at its first step in the second functional, once it is predicted to gain under 4 meV more in the first or 8 meV in the second, and that gain is counted. One that runs out of steps may have up to 50 meV left. The size correction (after Kumagai and Oba) uses a static permittivity of 23 to 109 by axis.", "Only its likeliest places were calculated, so a lower one may have been missed. Only the nearest neighbours are listed, so longer bonds may be left out.", "The remaining notes are on the crystal's structure and ground state.", "The gap in r²SCAN is typically 20 to 30% too narrow, by our tests."], "caution": "Some of these results are doubtful; see the notes after them.", "structure": {"cell": {"a": 6.384, "b": 6.42, "c": 2.894}, "sites": [["Ti", "2a", 0, 0, 0], ["Ge", "2c", 0.5, 0, 0.5], ["O", "4h", 0.2002, 0, 0.5], ["O", "4i", 0, 0.3098, 0]], "relaxed_in": "r²SCAN", "starting_structure": "a calculated one, made by putting other elements into a structure from the Materials Project or the Crystallography Open Database and relaxing it with the learned potential PET-OMat"}, "values": {"host_band_gap_eV": 3.89, "stable_charges": [1, 0], "further_charges_may_be_stable": true, "transition_levels": [{"charges": "+1/0", "above_valence_band_eV": 3.61, "below_conduction_band_eV": 0.27}]}, "ground_state": {"method": "r²SCAN", "program": "our DFT code", "energy_above_hull_meV_per_atom": 15, "magnetic_order": "none"}, "notes_on_the_results": {"notes": ["VASP then ran DD-RSH-CAM on two of the defect's structures and on the perfect cell, with the atoms held. Those are the states that were stable in r²SCAN or might become so, and the hybrid hasn't tested any other charge. The valence-band top is the perfect cell's highest level, moved by r²SCAN's step from its k-point to the true top, and the gap of 3.9 eV is DD-RSH-CAM's by our DFT code. DD-RSH-CAM's share of exact exchange falls from 100% at short range to 19% at long range, which is the inverse of the crystal's electronic permittivity, and is half way between at 0.3 Å. Where a band edge is made of d levels whose shell isn't full, DD-RSH-CAM's gap can be far too wide: by 1 to 3 eV in the monoxides from MnO to NiO (Liu et al., 2020, J. Phys.: Condens. Matter 32, 015502). In our tests it is 0.7 eV too wide in TiO₂, whose shell is empty, and in LiCoO₂, whose cobalt has no moment, it is 6.5 eV where HSE06 gives 4.2. Our DFT code then ran each of VASP's DD-RSH-CAM supercells again, with its own PAW files, starting from VASP's spins, and sought no other spin. The hybrid's energies and forces, the potentials for its size corrections and the perfect cell's levels are all our DFT code's. VASP's runs give only the shapes and heights of the defect's orbitals, which decide whether a state counts, and the atoms' shares of the spin.", "As the Fermi level rises through the gap, the defect's charge goes from +1 to 0. (+1/0) lies 3.61 eV above the valence-band top and 0.27 eV below the conduction-band bottom. No negative state was found to be stable in the gap (but no starting structure put a second electron into the first one's distortion).", "Counting from the valence-band top, the study from r²SCAN's energies, in HSE06's gap of 2.9 eV, has (+1/0) at 2.79 eV. That puts (+1/0) 0.11 eV below HSE06's conduction-band bottom. That study's energy at a charge of 0 isn't plain r²SCAN's, whose self-interaction tends to spread a carrier. The trapped electron's energy is taken from its orbital, as calculated in the same structure without that carrier.", "At a charge of +1, it has 1 O at 0.99 Å. At a charge of 0, with one unpaired electron and 60% of the atoms' spin on one Ti, it has 1 O at 0.99 Å.", "At a charge of 0, DD-RSH-CAM leaves a force of 1.0 eV/Å, net of any in the perfect cell, on an atom, so that state might gain up to some tenths of an eV by relaxing."]}, "run_times": {"this_property": ["Our DFT code, r²SCAN DFPT permittivity and Born charges with their ground state (6 atoms, 252 k-points, further k-points of its own for the field's response): 15 s on 4 vCPUs (AMD EPYC 9R45).", "Our DFT code, RPA@r²SCAN dielectric matrix at one q-point with its ground state (6 atoms, 8 k-points, 532 empty bands, 150 eV screening cutoff): 6 s on 4 vCPUs (AMD EPYC).", "Our DFT code, DD-RSH-CAM single point (6 atoms, 200 k-points): 18 s on 16 vCPUs (AMD EPYC).", "Our DFT code, DD-RSH-CAM's screened stand-in single point with band energies (6 atoms, 200 k-points, bands at 1 k-point): 29 s on 16 vCPUs (AMD EPYC).", "Our DFT code, r²SCAN single point (6 atoms, 144 k-points): 5 s on 4 vCPUs (Intel Xeon 6975P-C).", "Our DFT code, HSE06 single point with band energies (6 atoms, 200 k-points, bands at 1 k-point): 20 s on 16 vCPUs (Intel Xeon).", "Our DFT code, r²SCAN single point with band energies (6 atoms, 432 k-points, bands at 4 k-points): 5 s on 4 vCPUs (AMD EPYC 9R45).", "Our DFT code, r²SCAN DFPT Γ-point phonons, permittivity and Born charges with their ground state (6 atoms, 252 k-points, further k-points of its own for the field's response): 43 s on 4 vCPUs (Intel Xeon 6975P-C).", "Our DFT code, r²SCAN DFPT Γ-point phonons with their ground state (6 atoms, 1,000 k-points): 91 s on 4 vCPUs (Intel Xeon Platinum 8488C).", "pydefect, finite-size charge corrections, 22 runs: 2 to 6 s each on 4 vCPUs, summing to 64 s.", "Our DFT code, DD-RSH-CAM single point of a supercell, 3 runs (1 k-point): from 2.2 min (78 atoms) to 4.5 min (79 atoms, spin-polarised) on 4 vCPUs (Intel Xeon), summing to 9.0 min.", "Its runs, timed or not, include those on the perfect crystal, and the semilocal search for the defect's structures."]}}